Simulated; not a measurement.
{"formula": "PuBO3", "space_group": "P2_1/m", "property": "electric field gradients and quadrupole couplings", "method": {"name": "r²SCAN+U (U = 1 eV on Pu)", "program": "dft", "known_error": "In our tests on 74 crystals, none a known magnet or with a U, 83 quadrupole couplings lay typically 10% from the measured ones, but small ones can be far off, and in four salts with nearly degenerate d orbitals Fe's Mössbauer splittings were mostly 1.6 to 3 times too large."}, "notes": ["The gradients are for atoms at rest. Vzz is the tensor's principal value of largest size. A coupling is the size of eQVzz/h, for the isotope's tabulated quadrupole moment Q (Stone, IAEA, INDC(NDS)-0833, 2021). A site's number counts its element's sites in the structure's order.", "Spin–orbit coupling is left out, which can move the gradients at and beside Pu. In our tests it moved some heavy elements' by next to nothing, and Bi's in Bi₂Se₃ by over half.", "The gradients are those of the magnetic state, whose order, uneven filling of the orbitals or slight distortion can give a site a gradient or an asymmetry that the structure's symmetry forbids. Where it makes a site's atoms differ, the largest is given. An NQR line leaves out the hyperfine field of that order, which would split it.", "The remaining notes are on the crystal's structure and ground state.", "With spin–orbit coupling a gap in r²SCAN+U is usually too narrow, so it needn't be nearer the real one than the gap without.", "r²SCAN+U can choose the wrong magnetic order, or give one to a crystal that really has none."], "caution": "The crystal's structure or ground state is in some doubt; see the notes after the results.", "values": {"sites": {"Pu": {"Vzz_1e21_V_per_m2": null}, "B": {"Vzz_1e21_V_per_m2": 2.68, "asymmetry": 0.02, "Vzz_axis": "at 86° to its shortest bond (to O)", "isotope": "11B", "quadrupole_coupling_size_MHz": 2.63, "highest_NQR_line_MHz": 1.31}, "O1": {"Vzz_1e21_V_per_m2": -4.56, "asymmetry": 0.78, "isotope": "17O", "quadrupole_coupling_size_MHz": 2.82, "highest_NQR_line_MHz": 0.774}, "O2": {"Vzz_1e21_V_per_m2": -4.71, "asymmetry": 0.74, "isotope": "17O", "quadrupole_coupling_size_MHz": 2.92, "highest_NQR_line_MHz": 0.806}}}, "structure": {"cell": {"a": 4.096, "b": 5.019, "c": 6.208, "beta": 106.83}, "sites": [["Pu", "2e", 0.1257, 0.25, 0.2741], ["B", "2e", 0.4991, 0.25, 0.7575], ["O", "2e", 0.8323, 0.25, 0.8874], ["O", "4f", 0.3444, 0.0136, 0.6755]], "relaxed_in": "r²SCAN+U (U = 1 eV on Pu)", "starting_structure": "a calculated one, made by putting other elements into a structure from the Materials Project or the Crystallography Open Database and relaxing it with the learned potential PET-OMat"}, "ground_state": {"method": "r²SCAN+U", "program": "dft", "energy_above_hull_meV_per_atom": 29, "magnetic_order": "antiferromagnetic", "kind_of_order_is_decided_in_this_method": false}, "notes_on_the_results": {"notes": ["In 10²¹ V/m², Vzz comes out as −14.5 (asymmetry 0.08) at Pu. That isn't given as a value, since the f shell may be partly filled, and this calculation can't be relied on for which of its orbitals are filled.", "By Löwdin's projections, B's p orbital along the axis of Vzz holds 0.54 electrons, and the two across it 0.65 each on average. These counts move charge from anions to cations, so they compare only between sites with like neighbours, and to about 0.03 electron. In our tests an imbalance of under 0.2 electron followed the gradient poorly.", "The remaining notes are on the crystal's structure and ground state.", "The crystal lies 29 meV per atom above another structure of this formula, one from OQMD in space group Cmcm.", "The ground state's moments on plutonium are the spins alone, without the orbital moments that spin–orbit coupling brings. The real moments on plutonium, and their order, may be quite different, or they may vanish.", "The magnetic order is undecided, since the lowest states are too close to rank with confidence.", "The gap depends on the order: in r²SCAN+U and on the same k-points, another state, with a net moment of 5.0 μB per formula unit, has a gap that is 0.19 eV narrower.", "The electrons with a U may settle in several states, and this is the lowest that a search found in this cell."]}, "run_times": {"this_property": ["r²SCAN+U single point with electric field gradients (10 atoms, 320 k-points, spin-polarised): 54 s on 16 vCPUs (Intel Xeon).", "r²SCAN+U single point (10 atoms, 320 k-points, spin-polarised): 68 s on 16 vCPUs (Intel Xeon).", "Together these used 33 vCPU-minutes."]}}